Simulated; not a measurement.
{"formula": "HfAu", "space_group": "P4/nmm", "property": "relaxed structure and ground state", "method": {"name": "rev-vdW-DF2", "program": "VASP 6.6.1", "in_general": "The crystal is relaxed with density functional theory in VASP, a plane-wave PAW code, using rev-vdW-DF2, a nonlocal van der Waals functional, with spin. DFT starts from a learned potential's guess (PET-MAD or PET-OMat) where that lies near the starting structure, and from the starting structure too where the guess goes far. A few collinear magnetic orders are tried wherever a moment survives, and the relaxation keeps the starting symmetry unless such an order lowers it. All this is at 0 K, for perfectly ordered crystals, without zero-point energy, spin–orbit coupling or a Hubbard U. VASP gives the energies, forces and stresses, and our own optimiser moves the atoms and the cell, with the stress corrected for the finite cutoff."}, "structure": {"origin_choice": 2, "cell": {"a": 3.485, "c": 6.317}, "sites": [["Hf", "2c", 0.25, 0.25, 0.1474], ["Au", "2c", 0.25, 0.25, 0.6289]], "relaxed_in": "rev-vdW-DF2", "starting_structure": "a calculated one from the Materials Project", "before_relaxation": {"space_group": "P4/nmm", "origin_choice": 2, "cell": {"a": 3.484, "c": 6.321}, "sites": [["Hf", "2c", 0.25, 0.25, 0.1484], ["Au", "2c", 0.25, 0.25, 0.6286]]}}, "values": {"volume_Å3_per_atom": 19.18, "density_g_per_cm3": 16.25, "formation_energy_eV_per_atom": -0.572, "band_gap_eV": 0.0, "magnetic_order": "none"}, "notes_on_the_results": {"notes": ["Relaxed HfAu: space group P4/nmm, 4 atoms in the primitive cell, 19.18 Å³ per atom, 16.25 g/cm³", "Neighbours: Hf has 6 Au (4 at 2.84, 1 at 3.04 and 1 at 3.27 Å) and 8 Hf (4 at 3.09 and 4 at 3.49 Å). Au has 6 Hf (4 at 2.84, 1 at 3.04 and 1 at 3.27 Å) and 4 Au at 2.95 Å.", "Formation energy: −0.572 eV per atom, from hcp Hf (space group P6_3/mmc) and fcc Au (space group Fm-3m).", "Magnetism: no moments. No lower state came from starting with parallel spins.", "Band gap (rev-vdW-DF2): none, so it is a metal. The density of states at the Fermi level, averaged over about 0.1 eV, is 0.50 per eV per atom."]}, "run_times": {"this_calculation": ["VASP, rev-vdW-DF2 single point, 3 runs (4 atoms, light settings): from 28 s (294 k-points) to 45 s (294 k-points, spin-polarised) on 16 vCPUs (AMD EPYC), summing to 1.8 min.", "The learned potential PET-OMat, finite-difference Hessian to precondition DFT's relaxation, 2 runs (4 atoms): 9 to 11 s each on 4 vCPUs (Intel Xeon).", "VASP, rev-vdW-DF2 relaxation, 2 runs (4 atoms): 1.7 min (294 k-points, 4 steps) and 3.4 min (1,440 k-points, 3 steps) on 16 vCPUs (AMD EPYC).", "VASP, rev-vdW-DF2 single point with band energies (4 atoms, 576 k-points, bands at 160 k-points): 77 s on 16 vCPUs (AMD EPYC).", "Together these used 2.2 vCPU-hours."]}}